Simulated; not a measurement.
{"formula": "EuPd2Si2", "space_group": "I4/mmm", "property": "the optical frequencies, with the atoms that move in each", "method": {"name": "lattice dynamics at Γ, starting from the crystal as relaxed in revPBE+D3", "program": "our DFT code", "run_in": "revPBE+D3", "as_run": ["Our DFT code calculated the vibrations at Γ by perturbation theory in revPBE+D3, for the relaxed crystal, in its magnetic order."], "in_general": "The harmonic frequencies at the zone centre of the primitive cell are calculated in the ground state's own method and magnetic order, for a metal or an insulator. They leave out the longitudinal shift, anharmonicity and the rest of the zone, so they can't show that a crystal is stable. Against 15 or more crystals' measurements, r²SCAN's and HSE06's highest frequency was typically 2 or 3% off, more if soft. Our DFT code gives the force constants, or VASP the forces on displaced atoms, from which our own scripts take them. The scripts impose the crystal's symmetry and the acoustic sum rule, and find the modes."}, "notes": ["Our DFT code calculated the vibrations at Γ by perturbation theory in revPBE+D3, for the relaxed crystal, in its magnetic order."], "values": {"lowest_optical_vibration_at_Γ_in_cm⁻¹": 121, "highest_vibration_at_Γ_without_the_longitudinal_shift_in_cm⁻¹": 415}, "structure": {"cell": {"a": 4.129, "c": 9.939}, "sites": [["Eu", "2a", 0, 0, 0], ["Pd", "4d", 0, 0.5, 0.25], ["Si", "4e", 0, 0, 0.3826]], "relaxed_in": "revPBE+D3", "starting_structure": "a calculated one from the Materials Project"}, "notes_on_the_results": {"notes": ["Optical vibrations at Γ in cm⁻¹, each with the element that has the largest share of its kinetic energy: 121 (100% Pd), 121 (×2, 62% Eu), 137 (×2, 87% Pd), 147 (64% Eu), 279 (81% Si), 297 (×2, 86% Si), 305 (×2, 87% Si), 415 (100% Si).", "Each element's frequency in cm⁻¹, if one of its atoms moved in every primitive cell, all in step, with the other atoms held, as a root mean square over sites and directions: Eu 109, Pd 145 and Si 304. The root mean square of all the frequencies at Γ, with the three acoustic ones as zero, is 218 cm⁻¹."]}, "run_times": {"this_calculation": ["Our DFT code, revPBE+D3 DFPT Γ-point phonons with their ground state (10 atoms, 576 k-points, spin-polarised): 5.0 min on 16 vCPUs (AMD EPYC)."]}}